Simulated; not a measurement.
{"formula": "TaCo4Zn", "space_group": "F-43m", "property": "optical response and colour of a metal", "method": {"name": "r²SCAN", "program": "dft", "known_error": "In our tests on 21 metals, its reflectance near 633 nm missed the measured one by 4 percentage points in the median, but by 19 to 28 in copper, TiN and AuAl₂, and in an earlier test by 38 in VN."}, "notes": ["The spectrum is that of independent particles, without local fields or spin–orbit coupling. The free electrons' damping isn't calculated, but taken as 0.1 eV. The transitions between bands are smeared by 0.1 eV, and their lifetimes, which would smooth peaks and dips, are left out.", "A reflectance is a flat surface's at normal incidence, and the colour is that of its mirror reflection in daylight. They and ε are means over polarisations. The film is free-standing and has that mean ε, and the sunlight is AM1.5G. The sphere is far smaller than the wavelength, and a value for a range is a mean over photon energy. The dip is the lowest clear local minimum from 390 to 750 nm, and its place is only rough.", "These are the figures of the magnetic order that is given, and can change much with that order. The plasma energy and colour can be far off if the moments are false.", "The lowest plasmon is taken as the first energy at which ε₁ rises through zero with an ε₂ under 2, or under 5 if that zero is sharp. The strongest peak of energy loss can lie far higher. Over 8 eV ε₁ often grazes zero, so the plasmon can be many eV wide, and another zero could have counted. Its energy hasn't been tested against measurement.", "The remaining notes are on the crystal's structure and ground state.", "r²SCAN puts the magnetic metals Cr, Fe and Co too low in energy beside many of their compounds, so one that has been made can seem unstable, most of all where that element is among its competing phases.", "r²SCAN can give a metal moments that are too large, or that the real one lacks, and can choose the wrong order."], "structure": {"cell": {"a": 6.65}, "sites": [["Ta", "4a", 0, 0, 0], ["Co", "16e", 0.6254, 0.6254, 0.6254], ["Zn", "4c", 0.25, 0.25, 0.25]], "relaxed_in": "r²SCAN", "starting_structure": "a calculated one from the Alexandria database"}, "values": {"unscreened_plasma_energy_of_free_electrons_eV": 3.37, "lowest_plasmon_eV": 16.34, "interband_onset_eV": null, "reflectance_percent": {"450 nm": 53, "550 nm": 56, "633 nm": 59, "650 nm": 60}, "permittivity_at_633_nm": {"ε1": -3.4, "ε2": 24}, "dip_in_reflectance": {"wavelength_nm": 420, "reflectance_percent": 51}, "interband_ε2": {"0.5 eV": 93, "0.75 eV": 61, "1 eV": 48, "1.25 eV": 46, "1.5 eV": 34, "2 eV": 23, "3 eV": 22, "5 eV": 8.9}, "plasmonic_quality_−ε1/ε2_at_633_nm": 0.14, "colour_CIELAB": {"L*": 80, "a*": 2, "b*": 3, "C*": 3}, "sunlight_absorbed_by_an_opaque_piece_percent": 38, "daylight_through_a_10_nm_film_percent": 20, "absorption_of_a_small_sphere_in_water_um2_per_um3": {"400 to 700 nm": 12, "700 to 1350 nm": 3.8}, "mean_interband_ε2_from_800_to_2500_nm": 54}, "ground_state": {"method": "r²SCAN", "program": "dft", "energy_above_hull_meV_per_atom": 105, "magnetic_order": "ferromagnetic"}, "notes_on_the_results": {"notes": ["The mean ε₁ first rises through zero at 1.10 eV, but with an ε₂ of 45 that is too damped to count as a plasmon. The lowest zero that is sharp, or has little loss, is the plasmon at 16.34 eV.", "The mean ε₂ of the transitions between bands is already over 1 at 0.3 eV, the lowest energy that is looked at, so no onset is given. A clear window, in which it stays under 1 just above the plasmon, is looked for only where the plasmon lies under 5 eV.", "The absorption of a small sphere of it in water has no strong, clear peak between 0.5 and 5 eV, but rises to 60 μm² per μm³ by 5 eV. The sphere's plasmon needs ε₁ near −3.5 and a small ε₂."]}, "run_times": {"this_property": ["r²SCAN single point with independent-particle optics (6 atoms, 12×12×12 k-mesh, 101 bands, k·p interpolation between the k-points, spin-polarised): 89 s on 4 vCPUs (AMD EPYC)."]}}